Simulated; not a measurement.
{"formula": "InAlP2", "space_group": "I-42d", "property": "core-level shift in X-ray photoemission", "of": {"line": "Al 2p", "reference": "aluminium, in space group 225"}, "method": {"name": "r²SCAN without spin–orbit coupling, with a core electron taken out of one atom in a supercell of 64 atoms, and the valence electrons relaxed (ΔSCF). Our own script subtracts the reference crystal's result", "program": "VASP 6.6.1, with our DFT code and pydefect 0.10.1 for a charged supercell's images", "known_error": "In our tests on 31 lines of mostly covalent crystals with a gap and no oxygen or halogen, it missed the measured shifts by 0.3 eV on average, usually too high, and by about 0.9 in diamond, AlN and ZnS, while in ionic oxides most shifts were about 1 eV too high."}, "notes": ["The hole leaves the supercell charged. The screening part includes a correction of +0.22 eV for its periodic images, with the electrons' permittivity of 8.2 to 8.4 that our DFT code gives in r²SCAN.", "Counted from the valence band's top, as the known error's measurements of such crystals are too, a shift tells as much of that top as of the atom's charge. Counted from the Fermi level, as most spectra are, the line would lie higher by up to that top's real distance from the conduction band. The top is r²SCAN's, whose error differs between kinds of state, so a small shift between two crystals with unlike tops may be the functional's.", "A positive shift is a higher binding energy than the reference's. The initial-state part is from the level's depth in the ground state, and the screening part is positive where the hole is screened less well than in the reference. Satellites, vibrations and surfaces are left out.", "The level's depth is from the crystal's own cell, and the screening part from two runs of the supercell with the same settings, with the hole and without. There the hole's atom is a species of its own, and the others may have softer PAW files.", "The reference was calculated at its measured structure.", "The remaining notes are on the crystal's structure and ground state.", "The gap in r²SCAN is typically 20 to 30% too narrow, by our tests."], "structure": {"cell": {"a": 5.691, "c": 11.327}, "sites": [["In", "4a", 0, 0, 0], ["Al", "4b", 0, 0, 0.5], ["P", "8d", 0.2773, 0.25, 0.125]], "relaxed_in": "r²SCAN", "starting_structure": "a calculated one from the Alexandria database"}, "values": {"binding_energy_from_the_valence_band_top_eV": 72.5, "binding_energy_shift_eV": -0.2, "initial_state_part_eV": -0.97, "screening_part_eV": 0.78, "counted_from": "the valence band's top", "reference_counted_from": "the Fermi level"}, "ground_state": {"method": "r²SCAN", "program": "our DFT code", "energy_above_hull_meV_per_atom": 0, "magnetic_order": "none"}, "run_times": {"this_property": ["Our DFT code, r²SCAN DFPT permittivity and Born charges with their ground state (8 atoms, 5×5×5 k-mesh, 7×7×7 k-mesh for the density and further k-points of its own for the field's response): 20 s on 16 vCPUs (AMD EPYC).", "pydefect, image-charge correction: 2 s on 4 vCPUs (Intel Xeon).", "Its runs, timed or not, include those on its reference."]}}